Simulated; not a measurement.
{"formula": "Ag2Au", "space_group": "Immm", "property": "plasma frequency and Fermi velocity", "method": {"name": "r²SCAN", "program": "The DFT code and BoltzTraP2 26.3.1", "known_error": "In our tests on 28 metals, its plasma frequencies missed the measured ones by 13% in the median and were mostly too high, most of all in the magnets Fe and FeSn, at 1.7 and 2.6 times the measured."}, "notes": ["BoltzTraP2 interpolated the bands from 1634 irreducible k-points. The sums over the Fermi surface are at 300 K, without spin–orbit coupling. The plasma frequency is Drude's, unscreened. All electrons are taken to have one mean free path λ, which isn't calculated. Correlations that make electrons heavier are left out."], "values": {"plasma_frequency_eV": 8.23, "rms_fermi_velocity_1e5_m_per_s": 13.6, "resistivity_times_mean_free_path_1e-16_ohm_m2": 10.1, "lowest_plasma_frequency_eV": 7.98, "highest_plasma_frequency_eV": 8.4, "resistivity_times_mean_free_path_along_best_axis_1e-16_ohm_m2": 9.7, "resistivity_times_mean_free_path_along_worst_axis_1e-16_ohm_m2": 10.6}, "structure": {"cell": {"a": 2.883, "b": 4.149, "c": 8.702}, "sites": [["Ag", "4i", 0, 0, 0.3332], ["Au", "2a", 0, 0, 0]], "relaxed_in": "r²SCAN", "starting_structure": "a calculated one from the Alexandria database"}, "ground_state": {"method": "r²SCAN", "program": "dft", "energy_above_hull_meV_per_atom": 0, "magnetic_order": "none"}, "notes_on_the_results": {"notes": ["The plasma frequency is 8.40 eV along c, 8.30 along a and 7.98 along b, with a root mean square of 8.23.", "The resistivity times λ is 9.70 × 10⁻¹⁶ Ω m² along a, 9.87 along c and 10.6 along b, with a harmonic mean of 10.1."]}, "run_times": {"this_property": ["r²SCAN single point with band energies, 4 runs (3 atoms, 960 k-points): from 7 s (bands at 320 k-points) to 14 s (bands at 249 k-points) on 4 vCPUs, summing to 43 s.", "r²SCAN single point with band energies (3 atoms, 960 k-points, bands at 1,634 k-points): 7 s on 16 vCPUs (Intel Xeon).", "BoltzTraP2, band interpolation and Boltzmann transport, 3 runs (3 atoms, 3 bands): from 5 s (598 irreducible k-points) to 16 s (1,634 irreducible k-points) on 4 vCPUs (AMD EPYC), summing to 27 s.", "Together these used 6.5 vCPU-minutes."]}}